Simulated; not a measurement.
{"formula": "ZnGa2Te2S2", "space_group": "P1", "property": "Raman spectrum", "method": {"name": "harmonic modes at Γ, from force constants by displacements in r²SCAN+rVV10, and Born charges and Raman tensors by perturbation theory in r²SCAN, with Placzek's formula for a powder's areas at 532 nm and 300 K, off resonance", "program": "The DFT code, with our own scripts for the modes, their symmetries and their areas", "known_error": "In our tests on 40 insulators, half of 110 measured Raman lines were met within 1.4%, and nine in ten within 7%; the line of largest area was the one that is measured strongest in 8 of 10 crystals (whose spectra we took from memory), and no efficiency was set against a measured one."}, "notes": ["Strongest means of largest area. Widths aren't calculated, and a narrow line may stand taller.", "Only a few kinds of bond are examined in naming a mode's motion, so it may also stretch others.", "Stability away from Γ wasn't calculated.", "The values leave out spin–orbit coupling.", "The remaining notes are on the crystal's structure and ground state.", "The gap in r²SCAN+rVV10 is typically 20 to 30% too narrow, by our tests."], "caution": "Some of these results are doubtful; see the notes after them.", "structure": {"cell": {"a": 5.531, "b": 5.727, "c": 6.741, "alpha": 113.03, "beta": 113.61, "gamma": 90.2}, "sites": [["Zn", "1a", 0, 0, 0], ["Ga", "1a", 0.2795, 0.7742, 0.4919], ["Ga", "1a", 0.4944, 0.5486, 0.9857], ["Te", "1a", 0.092, 0.1563, 0.7146], ["Te", "1a", 0.864, 0.3994, 0.2704], ["S", "1a", 0.3802, 0.8897, 0.2371], ["S", "1a", 0.6279, 0.6567, 0.7453]], "relaxed_in": "r²SCAN+rVV10", "starting_structure": "a calculated one from the Open Quantum Materials Database"}, "values": {"lines_allowed_by_symmetry": 18, "strongest_line_cm-1": 157, "strongest_line_percent_of_area": 30, "strongest_line_efficiency_1e-9_per_cm_per_sr": 3200, "total_efficiency_1e-9_per_cm_per_sr": 11000, "lines": [{"frequency_cm-1": 75, "symmetry": "A", "area_percent_of_strongest": 4, "kinetic_energy_and_motion": "Te 61%, Ga 17%, Zn 17%"}, {"frequency_cm-1": 80, "symmetry": "A", "area_percent_of_strongest": 31, "kinetic_energy_and_motion": "Te 49%, Ga 22%, Zn 21%"}, {"frequency_cm-1": 91, "symmetry": "A", "area_percent_of_strongest": 2, "kinetic_energy_and_motion": "Zn 41%, Ga 25%, Te 24%"}, {"frequency_cm-1": 103, "symmetry": "A", "area_percent_of_strongest": 22, "kinetic_energy_and_motion": "Te 40%, Ga 38%"}, {"frequency_cm-1": 104, "symmetry": "A", "area_percent_of_strongest": 43, "kinetic_energy_and_motion": "Ga 41%, Te 36%"}, {"frequency_cm-1": 142, "symmetry": "A", "area_percent_of_strongest": 12, "kinetic_energy_and_motion": "Ga 44%, S 37%"}, {"frequency_cm-1": 157, "symmetry": "A", "area_percent_of_strongest": 100, "kinetic_energy_and_motion": "Te 35%, S 31%, Zn 26%"}, {"frequency_cm-1": 173, "symmetry": "A", "area_percent_of_strongest": 54, "kinetic_energy_and_motion": "Te 47%, S 19%, Ga 18%"}, {"frequency_cm-1": 182, "symmetry": "A", "area_percent_of_strongest": 13, "kinetic_energy_and_motion": "Zn 52%, Te 39%"}, {"frequency_cm-1": 191, "symmetry": "A", "area_percent_of_strongest": 8, "kinetic_energy_and_motion": "Te 45%, Ga 44%"}, {"frequency_cm-1": 202, "symmetry": "A", "area_percent_of_strongest": 4, "kinetic_energy_and_motion": "Ga 62%, Te 36%"}, {"frequency_cm-1": 219, "symmetry": "A", "area_percent_of_strongest": 12, "kinetic_energy_and_motion": "Ga 70%, Te 25%"}, {"frequency_cm-1": 235, "symmetry": "A", "area_percent_of_strongest": 7, "kinetic_energy_and_motion": "S 51%, Ga 32%"}, {"frequency_cm-1": 256, "symmetry": "A", "area_percent_of_strongest": 8, "kinetic_energy_and_motion": "S 46%, Ga 28%, Zn 26%; stretches Zn–S"}, {"frequency_cm-1": 304, "symmetry": "A", "area_percent_of_strongest": 6, "kinetic_energy_and_motion": "S 80%, Ga 17%; stretches Ga–S and Zn–S"}, {"frequency_cm-1": 317, "symmetry": "A", "area_percent_of_strongest": 2, "kinetic_energy_and_motion": "S 79%, Ga 19%; stretches Ga–S"}, {"frequency_cm-1": 327, "symmetry": "A", "area_percent_of_strongest": 5, "kinetic_energy_and_motion": "S 84%; stretches Ga–S"}, {"frequency_cm-1": 333, "symmetry": "A", "area_percent_of_strongest": 3, "kinetic_energy_and_motion": "S 79%, Ga 20%; stretches Ga–S"}], "optical_modes_by_where_symmetry_allows_them": {"Raman and infrared": "18A"}, "mean_electronic_permittivity": 7.41}, "ground_state": {"method": "r²SCAN+rVV10", "program": "dft", "energy_above_hull_meV_per_atom": 38, "magnetic_order": "none"}, "notes_on_the_results": {"notes": ["In the vibration at 157 cm⁻¹, with the largest move of an atom taken as 0.1 Å, the first-order changes of length include 0.00 to +0.02 Å for Ga–S (2.30 to 2.32 Å long), 0.00 to +0.04 Å for Ga–Te (2.60 to 2.61 Å long) and +0.07 to +0.11 Å for Zn–Te (2.63 to 2.64 Å long).", "For the three strongest lines, the sites with at least 15% of the kinetic energy are: Zn (26%), Te2 (22%) and S1 (17%) in the A line at 157 cm⁻¹; Te2 (24%), Te1 (23%) and Zn (16%) in the A line at 173 cm⁻¹; Te2 (34%), Ga2 (21%) and Ga1 (20%) in the A line at 104 cm⁻¹. An element's sites are numbered in the structure's order.", "With a least direct gap of only 1.92 eV in r²SCAN+rVV10, the Raman strengths are rough, and in our test a gap of 1.2 eV gave ZnO the wrong strongest line. They grow fast as a gap narrows, so any error in the gap shows in them, and a laser of 2.33 eV that is near the real gap, or above it, gives other strengths, by resonance.", "Polar modes are given at their transverse frequencies, with only the Raman area that is scattered within about 15 cm⁻¹ of those. Their longitudinal and oblique waves scatter at other frequencies, up to 362 cm⁻¹, and are left out of the lines, the total and the shares."]}, "run_times": {"this_property": ["r²SCAN+rVV10 finite-difference Γ-point phonons with their ground state (7 atoms, 96 k-points): 2.6 min on 16 vCPUs (Intel Xeon).", "r²SCAN DFPT permittivity and Born charges with their ground state (7 atoms, 96 k-points, further k-points of its own for the field's response): 65 s on 16 vCPUs (Intel Xeon).", "r²SCAN DFPT Raman tensors and χ⁽²⁾ with their ground state (7 atoms, 4×4×4 k-mesh, 336-point k-mesh for the density and further k-points of its own for the field's response): 14 min on 16 vCPUs (Intel Xeon).", "Together these used 4.9 vCPU-hours."]}}